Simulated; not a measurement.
{"material": "amorphous Si₀.₇Al₀.₃O₁.₃₅N₀.₃₄ on GaN", "family": "amorphous insulators on GaN and silicon carbide", "design": {"channel": "GaN", "host": "Si", "guest": "Al", "share": 0.3, "nitrogen": 0.2}, "what": "one cell of amorphous Si₀.₇Al₀.₃O₁.₃₅N₀.₃₄", "formula": "Al13N15O59Si31", "method": "Quenched from the melt with the learned potential PET-MAD, which also gave the vibrations, and relaxed with its cell in r²SCAN (our DFT code). The gap with vibrations is from one snapshot, so its difference from the gap at rest is noisy. A gap is at Γ. It passes over one filled level for every 20 anions, and up to as many empty ones that are spread over fewer than ten atoms. The optical permittivity is from r²SCAN in VASP.", "check_against_measurements": {"summary": "Barriers for holes were compared with 18 photoemission values from three groups, mostly of simple oxides on GaN. A change of insulator within one group's values was 0.63 eV off, against 1.03 eV for predicting no change, but among the metal oxides alone it was hardly better than predicting no change. Barriers for electrons failed the same check (1.6 eV off, no better than no change), and oxynitrides, the interface's own dipole and the other properties are unchecked.", "properties": {"barrier for holes": {"bar": "missed, with an error in a change of 0.63 eV, where 0.5 was allowed and predicting no change gives 1.03", "least_change_taken_as_resolved": "0.65 eV"}}, "failed": {"barrier for electrons": "an error in a change of 1.63 eV, against a bar of 0.50 and 1.60 for predicting no change"}}, "known_limit": "Against 12 measured cases on GaN and SiC, ten of this method's conduction edges were within about 0.8 eV, as often high as low. MgO's was about 3 eV too low, and that of an oxide of Al and Ti 1.5 eV too high. So a change in the barrier for electrons between insulators was no better than predicting none.", "caveats": ["By our own rule, a cell is partly crystallised if its cations' strongest Bragg peak is over half a perfect crystal's. Glassy ones have 0.15 to 0.4 of it, and some lie between.", "The hybrid's gaps of these glasses can miss those of real films by about 2 eV either way. Silica's is 9.9 eV against a measured 8.9 (Afanas'ev and Stesmans, 2000), and MgO's barriers on GaN are 2.3 eV for holes and 0.1 for electrons, against a measured 1.2 and 2.8 (Supardan and colleagues, 2019)."], "quench_ps": 13.8, "partly_crystallised": false, "density_g_cm3": 2.445, "optical_permittivity_zz": 2.519, "gap_ev": {"r2scan": 4.376, "hse06": 5.319, "dielectric_dependent_pbe0": 7.425, "dielectric_dependent_pbe0_with_vibrations": 7.372}, "cations": {"Al": {"anions_around": 4.231, "median_bond_angstrom": 1.793}, "Si": {"anions_around": 4.0, "median_bond_angstrom": 1.643}}, "largest_force_left_ev_angstrom": 0.035, "structure_from_learned_potential": {"lattice_angstrom": [[11.723, 0.0, 0.0], [0.0, 11.723, 0.0], [0.0, 0.0, 11.723]], "sites_fractional": [["O", 0.328, 0.0501, 0.252], ["O", 0.8688, 0.1505, 0.7859], ["O", 0.8211, 0.7738, 0.6755], ["O", 0.5282, 0.5779, 0.4634], ["Si", 0.0809, 0.7151, 0.3452], ["Si", 0.046, 0.9166, 0.2119], ["Al", 0.7508, 0.4998, 0.7549], ["Si", 0.821, 0.6861, 0.3194], ["O", 0.5336, 0.3656, 0.0935], ["O", 0.7622, 0.818, 0.2964], ["O", 0.0845, 0.5493, 0.8443], ["Si", 0.4589, 0.1902, 0.5613], ["Si", 0.7465, 0.8326, 0.5798], ["N", 0.9614, 0.7626, 0.884], ["Al", 0.1055, 0.8264, 0.8006], ["Si", 0.99, 0.0906, 0.7559], ["Al", 0.2794, 0.1343, 0.3605], ["O", 0.1087, 0.4543, 0.3901], ["O", 0.2531, 0.2694, 0.2939], ["Al", 0.871, 0.8561, 0.7845], ["O", 0.7444, 0.6001, 0.3918], ["Si", 0.2704, 0.0574, 0.126], ["O", 0.4662, 0.9865, 0.8109], ["Si", 0.4688, 0.0222, 0.9437], ["O", 0.4441, 0.8241, 0.658], ["O", 0.7416, 0.4256, 0.1188], ["Si", 0.0668, 0.4295, 0.5217], ["O", 0.9283, 0.4798, 0.2563], ["O", 0.566, 0.7583, 0.1667], ["O", 0.7265, 0.521, 0.5941], ["O", 0.4939, 0.0546, 0.5687], ["O", 0.7217, 0.031, 0.3877], ["O", 0.0934, 0.7462, 0.675], ["Si", 0.6601, 0.6066, 0.4993], ["O", 0.1366, 0.6783, 0.4623], ["O", 0.7454, 0.9217, 0.8308], ["N", 0.7587, 0.3231, 0.4497], ["O", 0.7934, 0.6486, 0.1877], ["O", 0.4198, 0.457, 0.6513], ["Si", 0.3892, 0.3683, 0.7469], ["Si", 0.8187, 0.9383, 0.3618], ["Si", 0.6448, 0.2942, 0.3766], ["O", 0.3219, 0.4152, 0.0772], ["Si", 0.1599, 0.2429, 0.7832], ["N", 0.3526, 0.4717, 0.417], ["O", 0.351, 0.2206, 0.477], ["O", 0.663, 0.2328, 0.8263], ["O", 0.8389, 0.8791, 0.4862], ["Si", 0.6722, 0.8693, 0.9344], ["N", 0.0917, 0.1345, 0.8548], ["Si", 0.3658, 0.7322, 0.7203], ["Si", 0.5254, 0.2404, 0.8339], ["Si", 0.6371, 0.3632, 0.1829], ["N", 0.7727, 0.8306, 0.0325], ["N", 0.1035, 0.6226, 0.2334], ["O", 0.2697, 0.7754, 0.8149], ["O", 0.6726, 0.2428, 0.2468], ["O", 0.6321, 0.5389, 0.8222], ["Si", 0.4439, 0.4723, 0.0873], ["Al", 0.0863, 0.0257, 0.9764], ["O", 0.962, 0.5872, 0.0373], ["Si", 0.9683, 0.6124, 0.8904], ["O", 0.8654, 0.5484, 0.8299], ["Si", 0.1336, 0.1634, 0.5628], ["O", 0.6573, 0.9368, 0.6071], ["O", 0.1352, 0.3028, 0.5165], ["N", 0.3047, 0.6626, 0.6108], ["O", 0.4425, 0.6438, 0.7919], ["O", 0.1591, 0.9045, 0.9207], ["Si", 0.5459, 0.6276, 0.8804], ["O", 0.7186, 0.1504, 0.6212], ["N", 0.2487, 0.3655, 0.792], ["N", 0.5758, 0.4091, 0.3146], ["Si", 0.0656, 0.6793, 0.105], ["Al", 0.7074, 0.7749, 0.1552], ["O", 0.2478, 0.1848, 0.0776], ["O", 0.1117, 0.3928, 0.1676], ["Al", 0.3878, 0.5506, 0.5452], ["O", 0.6572, 0.7355, 0.5384], ["O", 0.1708, 0.0915, 0.454], ["N", 0.4938, 0.5855, 0.0081], ["O", 0.9303, 0.9682, 0.2841], ["O", 0.7873, 0.3541, 0.6938], ["Si", 0.7603, 0.2135, 0.7312], ["Al", 0.263, 0.3514, 0.4174], ["Si", 0.0649, 0.4813, 0.2574], ["Al", 0.8519, 0.5167, 0.1374], ["Al", 0.5142, 0.9476, 0.6774], ["Al", 0.26, 0.7949, 0.9701], ["O", 0.1149, 0.8443, 0.3105], ["O", 0.5667, 0.2073, 0.4621], ["N", 0.1287, 0.5133, 0.6213], ["Si", 0.1306, 0.452, 0.7562], ["Al", 0.6521, 0.0708, 0.5164], ["O", 0.9899, 0.9485, 0.7526], ["N", 0.4425, 0.5665, 0.2102], ["Si", 0.4685, 0.503, 0.3373], ["N", 0.132, 0.0028, 0.1311], ["N", 0.992, 0.8047, 0.1266], ["O", 0.4721, 0.3667, 0.86], ["O", 0.5809, 0.9564, 0.9938], ["O", 0.6046, 0.754, 0.8943], ["Al", 0.2368, 0.316, 0.1446], ["Si", 0.4629, 0.6823, 0.1171], ["O", 0.0132, 0.1277, 0.6204], ["O", 0.3656, 0.7671, 0.0695], ["O", 0.9333, 0.4332, 0.5424], ["Si", 0.1632, 0.6582, 0.5963], ["O", 0.0525, 0.3343, 0.7497], ["O", 0.4848, 0.1598, 0.9374], ["Si", 0.8016, 0.3961, 0.5531], ["Si", 0.9147, 0.8465, 0.0094], ["O", 0.9431, 0.7058, 0.3705], ["O", 0.3556, 0.9981, 0.0252], ["O", 0.9439, 0.9774, 0.9793], ["O", 0.1603, 0.6892, 0.0102], ["O", 0.217, 0.1739, 0.6726], ["N", 0.4553, 0.2397, 0.6979]]}, "structure_after_r2scan": {"lattice_angstrom": [[11.78, 0.238, 0.424], [0.238, 11.838, 0.138], [0.424, 0.138, 11.593]], "sites_fractional": [["O", 0.3186, 0.046, 0.2456], ["O", 0.863, 0.1466, 0.7931], ["O", 0.8259, 0.7719, 0.676], ["O", 0.5316, 0.5767, 0.4743], ["Si", 0.0781, 0.7119, 0.3426], ["Si", 0.0392, 0.9124, 0.2071], ["Al", 0.759, 0.4958, 0.7597], ["Si", 0.8202, 0.688, 0.3202], ["O", 0.5525, 0.3746, 0.0903], ["O", 0.7543, 0.8179, 0.2968], ["O", 0.0818, 0.5489, 0.844], ["Si", 0.4616, 0.1966, 0.56], ["Si", 0.7416, 0.8263, 0.5882], ["N", 0.9597, 0.7633, 0.884], ["Al", 0.1082, 0.8217, 0.8028], ["Si", 0.9882, 0.0895, 0.7612], ["Al", 0.2881, 0.1356, 0.357], ["O", 0.1165, 0.4572, 0.387], ["O", 0.2675, 0.2728, 0.2922], ["Al", 0.8776, 0.8551, 0.7771], ["O", 0.7433, 0.6062, 0.3994], ["Si", 0.2587, 0.0563, 0.1239], ["O", 0.4586, 0.9718, 0.8098], ["Si", 0.4612, 0.0125, 0.9401], ["O", 0.4179, 0.8429, 0.6316], ["O", 0.7589, 0.4279, 0.1124], ["Si", 0.0718, 0.4332, 0.5222], ["O", 0.9319, 0.4841, 0.2627], ["O", 0.5572, 0.7534, 0.163], ["O", 0.7303, 0.5177, 0.5993], ["O", 0.4993, 0.062, 0.5683], ["O", 0.715, 0.0319, 0.3884], ["O", 0.0934, 0.7458, 0.677], ["Si", 0.6578, 0.6061, 0.512], ["O", 0.1336, 0.6769, 0.4595], ["O", 0.7518, 0.9229, 0.8306], ["N", 0.7689, 0.3281, 0.4482], ["O", 0.7914, 0.6481, 0.1915], ["O", 0.4126, 0.4647, 0.671], ["Si", 0.3806, 0.3655, 0.7571], ["Si", 0.8084, 0.934, 0.3592], ["Si", 0.6592, 0.3018, 0.3778], ["O", 0.3364, 0.412, 0.0819], ["Si", 0.1511, 0.2418, 0.7873], ["N", 0.3637, 0.4661, 0.426], ["O", 0.3584, 0.2199, 0.4736], ["O", 0.655, 0.2318, 0.8242], ["O", 0.8282, 0.8713, 0.4826], ["Si", 0.6735, 0.8659, 0.9334], ["N", 0.0821, 0.1334, 0.8582], ["Si", 0.3644, 0.7392, 0.7047], ["Si", 0.5183, 0.236, 0.833], ["Si", 0.6515, 0.3681, 0.1789], ["N", 0.7669, 0.8307, 0.0357], ["N", 0.1049, 0.6212, 0.2285], ["O", 0.2688, 0.7729, 0.8103], ["O", 0.6879, 0.2488, 0.246], ["O", 0.6317, 0.5349, 0.8203], ["Si", 0.4522, 0.4745, 0.0848], ["Al", 0.078, 0.0224, 0.9769], ["O", 0.9643, 0.5899, 0.0388], ["Si", 0.9638, 0.6149, 0.8903], ["O", 0.8641, 0.5513, 0.8347], ["Si", 0.1385, 0.1685, 0.5661], ["O", 0.6519, 0.9335, 0.6149], ["O", 0.1423, 0.3065, 0.5179], ["N", 0.3042, 0.6627, 0.6063], ["O", 0.4636, 0.6696, 0.7701], ["O", 0.1536, 0.9016, 0.9193], ["Si", 0.5488, 0.6354, 0.8704], ["O", 0.7284, 0.1453, 0.6217], ["N", 0.2382, 0.3589, 0.7989], ["N", 0.5904, 0.417, 0.313], ["Si", 0.065, 0.6782, 0.1004], ["Al", 0.6979, 0.7707, 0.1602], ["O", 0.2431, 0.1857, 0.0781], ["O", 0.1173, 0.3932, 0.1655], ["Al", 0.3914, 0.5454, 0.5518], ["O", 0.6526, 0.7295, 0.5631], ["O", 0.1805, 0.0956, 0.4577], ["N", 0.4863, 0.5916, 0.9996], ["O", 0.9214, 0.9647, 0.2798], ["O", 0.7923, 0.3486, 0.6949], ["Si", 0.7607, 0.2097, 0.7311], ["Al", 0.2747, 0.3508, 0.4167], ["Si", 0.0687, 0.4825, 0.2568], ["Al", 0.8592, 0.518, 0.143], ["Al", 0.502, 0.9451, 0.6695], ["Al", 0.2585, 0.7956, 0.9674], ["O", 0.1087, 0.8394, 0.3032], ["O", 0.5767, 0.2197, 0.468], ["N", 0.1308, 0.5129, 0.6197], ["Si", 0.1264, 0.4497, 0.7565], ["Al", 0.6562, 0.0721, 0.5248], ["O", 0.9937, 0.9494, 0.7511], ["N", 0.4438, 0.5652, 0.2093], ["Si", 0.4753, 0.5036, 0.3372], ["N", 0.1234, 0.0034, 0.1287], ["N", 0.9884, 0.8034, 0.1243], ["O", 0.4592, 0.3584, 0.8683], ["O", 0.5718, 0.9488, 0.991], ["O", 0.6158, 0.7514, 0.891], ["Al", 0.2445, 0.3151, 0.1428], ["Si", 0.4562, 0.6835, 0.1147], ["O", 0.016, 0.1361, 0.6259], ["O", 0.3569, 0.7692, 0.0715], ["O", 0.9375, 0.4358, 0.5428], ["Si", 0.1642, 0.6576, 0.5936], ["O", 0.047, 0.3377, 0.7528], ["O", 0.4769, 0.1476, 0.932], ["Si", 0.8076, 0.396, 0.5523], ["Si", 0.9086, 0.8473, 0.011], ["O", 0.9391, 0.7043, 0.3693], ["O", 0.343, 0.9923, 0.02], ["O", 0.9374, 0.9769, 0.9835], ["O", 0.1634, 0.6869, 0.0021], ["O", 0.2168, 0.1755, 0.6744], ["N", 0.4518, 0.2423, 0.6987]]}, "run_times": ["r²SCAN and HSE06 on the channel's crystal in our DFT code (4 atoms): 11 s on 16 vCPUs (Intel Xeon).", "melt, quench and vibrations of the glass with PET-MAD, 6 runs (118 atoms): 1,729 to 2,228 s each on 4 vCPUs (AMD EPYC).", "r²SCAN relaxation of the glass in our DFT code, 6 runs (118 atoms): 76 to 259 s each on 16 vCPUs (AMD EPYC, Intel Xeon).", "levels of the glass in our DFT code, once with HSE06 and twice with dielectric-dependent PBE0, 6 runs (118 atoms): 146 to 494 s each on 16 vCPUs (AMD EPYC, Intel Xeon).", "melt and quench of the insulator on the channel with PET-MAD, 10 runs (302 atoms): 1,035 to 1,381 s each on 16 vCPUs (AMD EPYC, Intel Xeon).", "r²SCAN relaxation of the stack in our DFT code, 10 runs (392 atoms): 375 to 962 s each on 16 vCPUs (AMD EPYC, Intel Xeon)."]}